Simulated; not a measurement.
{"formula": "Cu5Ge2", "space_group": "Cmcm", "property": "electric field gradients and quadrupole couplings", "method": {"name": "r²SCAN", "program": "dft", "known_error": "In our tests on 74 crystals, 83 quadrupole couplings of various elements lay typically 10% from the measured ones, and within 25% four times in five, though small ones can be far off."}, "caution": "Some of these results are doubtful; see the notes after them.", "structure": {"cell": {"a": 3.691, "b": 27.29, "c": 3.683}, "sites": [["Cu", "4c", 0, 0.0323, 0.25], ["Cu", "4c", 0, 0.25, 0.25], ["Cu", "4c", 0, 0.468, 0.25], ["Cu", "4c", 0, 0.5967, 0.25], ["Cu", "4c", 0, 0.8148, 0.25], ["Ge", "4c", 0, 0.6851, 0.25], ["Ge", "4c", 0, 0.9038, 0.25]], "relaxed_in": "r²SCAN", "starting_structure": "a calculated one from the Alexandria database"}, "values": {"sites": null}, "ground_state": {"method": "r²SCAN", "program": "dft", "energy_above_hull_meV_per_atom": 73, "magnetic_order": "none"}, "notes_on_the_results": {"notes": ["The gradients are for atoms at rest. Vzz is the tensor's principal value of largest size, in 10²¹ V/m², and η its asymmetry. C_Q is the size of eQVzz/h, for ⁶³Cu, which has spin 3/2 and Q = −220 mb (Stone, IAEA, INDC(NDS)-0833, 2021). A site's number counts its element's sites in the structure's order. None is given as a value, since a gradient at Cu didn't settle.", "At Cu1, Vzz = −1.37 along a and η = 0.30, so ⁶³Cu has C_Q = 7.26 MHz and its NQR line at 3.69 MHz.", "The gradient at Cu2 didn't settle, since its Vzz of about +0.33 changes by 0.17 on a coarser mesh of k-points.", "At Cu3, Vzz = −1.18 along c and η = 0.48, so ⁶³Cu has C_Q = 6.28 MHz and its NQR line at 3.26 MHz. A coarser mesh of k-points changes it by 8%.", "At Cu4, Vzz = −2.50 along b (towards a neighbouring Ge) and η = 0.00, so ⁶³Cu has C_Q = 13.3 MHz and its NQR line at 6.65 MHz. A coarser mesh of k-points changes it by 13%.", "At Cu5, Vzz = −1.65 along b (towards a neighbouring Ge) and η = 0.02, so ⁶³Cu has C_Q = 8.78 MHz and its NQR line at 4.39 MHz. A coarser mesh of k-points changes it by 19%.", "By Löwdin's projections, Cu1's d orbitals hold 9.75 electrons, and dxy + dx²−y² − (dxz + dyz)/2 − dz² is −0.03, with z along the axis of Vzz; Cu4's d orbitals hold 9.71 electrons, and dxy + dx²−y² − (dxz + dyz)/2 − dz² is −0.01, with z along the axis of Vzz; Cu5's d orbitals hold 9.71 electrons, and dxy + dx²−y² − (dxz + dyz)/2 − dz² is −0.01, with z along the axis of Vzz. These counts move charge from anions to cations, so they compare only between sites with like neighbours, and to about 0.03 electron. A positive imbalance makes Vzz more positive, but uneven p orbitals, which aren't counted, often outweigh it.", "Vzz at other sites: Ge1 −4.60, Ge2 −4.01.", "At another element's site that isn't called unsure, a coarser mesh of k-points may change the gradient by up to a quarter, or by 0.04 × 10²¹ V/m² where it is small.", "The remaining notes are on the crystal's structure and ground state.", "Learned potentials relaxed some other structures of this formula and put them higher, and DFT didn't calculate them, so one may still be lower."]}, "run_times": {"this_property": ["r²SCAN single point with electric field gradients, 2 runs (14 atoms): 20 s (484 k-points) and 31 s (1,120 k-points) on 16 vCPUs (AMD EPYC).", "r²SCAN single point (14 atoms, 484 k-points): 35 s on 16 vCPUs (AMD EPYC).", "Together these used 23 vCPU-minutes."]}}